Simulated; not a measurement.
{"formula": "Co3Mn3Sn2O16", "space_group": "Cm", "property": "band gap", "method": {"name": "HSE06, without phonons or spin–orbit coupling, but for the values that name the coupling", "program": "dft", "known_error": "In our tests on 44 magnetic insulators of 3d metals, HSE06 missed the measured gap, mostly an edge of absorption, by 0.7 eV on average, and was usually too wide."}, "notes": ["Whether the gap is direct is judged in the zone of the magnetic cell, which is twice as large as the crystal's primitive cell and folds its bands.", "Excitations within a partly filled d shell can absorb light far below this gap.", "That is with the moments along c, and is only an estimate, since a magnet's band edges may be other states in the two methods.", "The remaining notes are on the crystal's structure and ground state.", "r²SCAN+U can choose the wrong magnetic order, or give one to a crystal that really has none."], "structure": {"cell": {"a": 9.789, "b": 5.664, "c": 9.29, "beta": 90.96}, "sites": [["Co", "2a", 0, 0, 0], ["Co", "4b", 0.0834, 0.2509, 0.4992], ["Mn", "2a", 0.335, 0, 0.4955], ["Mn", "4b", 0.2508, 0.2516, 0.9959], ["Sn", "2a", 0.5018, 0, 0.2204], ["Sn", "2a", 0.8351, 0, 0.7184], ["O", "2a", 0.0096, 0, 0.6008], ["O", "2a", 0.1657, 0, 0.3954], ["O", "2a", 0.1659, 0, 0.8952], ["O", "2a", 0.3265, 0, 0.1066], ["O", "2a", 0.5007, 0, 0.603], ["O", "2a", 0.6506, 0, 0.3883], ["O", "2a", 0.6831, 0, 0.8785], ["O", "2a", 0.8337, 0, 0.1027], ["O", "4b", 0.0876, 0.2371, 0.1038], ["O", "4b", 0.2456, 0.2373, 0.6043], ["O", "4b", 0.411, 0.2762, 0.8834], ["O", "4b", 0.4272, 0.2271, 0.382]], "relaxed_in": "r²SCAN+U (U = 2.3 eV on Co and 1.7 eV on Mn)", "starting_structure": "a calculated one from the Alexandria database"}, "values": {"band_gap_eV": 2.7, "gap_type": "indirect", "least_direct_gap_eV": 2.74, "band_gap_with_spin_orbit_eV": 2.69, "sizes_of_the_largest_moments_within_atomic_spheres_μB": {"Mn": 2.64, "Co": 0.98, "O": 0.11}}, "ground_state": {"method": "r²SCAN+U", "program": "dft", "energy_above_hull_meV_per_atom": 133, "band_gap_eV": 1.56, "band_gap_with_spin_orbit_eV": 1.55, "magnetic_order": "antiferromagnetic"}, "notes_on_the_results": {"notes": ["The gap with spin–orbit coupling is HSE06's, less the 0.01 eV that the coupling takes from the gap in r²SCAN+U on this structure."]}, "run_times": {"this_property": ["HSE06 single point with band energies (48 atoms, 18 k-points, bands at 6 k-points, spin-polarised): 2.4 min on 32 vCPUs (AMD EPYC)."]}}